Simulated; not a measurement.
{"what": "Modifying a surface, as before an etch: added F, on bare Si(111), with adatoms and rest atoms (2×2)", "coverage": "16 F atoms in the cell, which is 10.4 per nm², or 4/3 for each (1×1) cell of the unreconstructed face", "series": "The coverage changes, through 2, 4, 6, 8, 12, 16, 18, 24 and 30 in the cell.", "method": "Plane-wave PAW DFT in our DFT code, with a smooth cutoff centred on 570 eV, a Γ-centred 3×3 mesh, a dipole correction, and Gaussian smearing of 0.02 eV, extrapolated to zero. Slabs and gases were relaxed in r²SCAN+rVV10. RPBE, rev-vdW-DF2 and HSE06 are single points on the r²SCAN+rVV10 structures and lattice, and of those only rev-vdW-DF2 has dispersion. The cell keeps the untreated lattice, so a modified layer can be strained. Energies have no zero-point, thermal or spin–orbit terms, and none is a barrier. Each slab's energy had a search for lower electronic states, spin-polarised ones included (a lighter one in HSE06). Each gas is the lowest of a few shapes, in each functional's own lowest spin, which needn't be the measured ground state.", "starting_surface": "H₁₂Si₇₅, over 153.5 Å². The slab was cut from the bulk crystal, with 3 bilayers, adatoms on T4 sites and an H-capped back. The lowest bilayer and its H are held. The (2×2) pattern is a model of the real face's larger 7×7 reconstruction.", "search": "Basin hopping with short anneals, on the learned potentials PET-MAD-XS and PET-MAD-S (1.6), which have no spin, tried 9,809 structures, with the added atoms on the surface, in its bonds and beneath it. From the lowest, 200 more were tried on another learned potential. The lowest structures at a neighbouring coverage (after a further search) and with other added elements were also tried here, first on a learned potential. The surface's own atoms could move, but none was added or lost. A structure didn't count if a molecule had come off, if two like added atoms had bonded, if one lay among the held atoms, or if it stood over 6 Å above the starting top. DFT calculated 20 of them and relaxed 11, with PET-MAD-S choosing the optimiser's steps. The lowest in this cell needn't be the real surface's form, nor one that it can reach.", "known_errors": "This kind's check against measurements passed for structures, and missed for energies and levels. In r²SCAN+rVV10, 25 bond lengths of adatoms on metals, Si and Ge were off by a mean 1.3% (0.03 Å), and the commonest site was right in all 30 layers, though for I on Ni(100) the lowest structure was a rebuilt one, and not the measured overlayer. It overbound H, O, Cl and I on metals by a mean 12% of the bond to the free atom (0.41 eV in 14 cases, against a mark of 8%), and by 28% in the four with a halogen. On those 14, rev-vdW-DF2 erred by 12% and RPBE by 5%. They take the lowest calculated coverage, which can be below the measured one. In r²SCAN+rVV10, eight changes of a work function, ionisation energy or electron affinity were off by a mean 38% (0.51 eV, against a mark of 25%), and 11 of 12 measured signs were right. The largest error was 87% (2.6 eV), for O on diamond, where the search found a rebuilt layer that the real surface needn't have. No binding energy was checked on a semiconductor. Against nine measured enthalpies of reactions among main-group gases, the bare electronic energies were off by a mean 2% (0.16 eV) in r²SCAN+rVV10, 8% in RPBE, 5% in rev-vdW-DF2 and 2% in HSE06. Against four of tungsten's fluorides, which also lack spin–orbit coupling, r²SCAN+rVV10 overbound by a mean 7% (0.9 eV). Removal energies haven't been checked against measurements, and aren't etch rates. They can jump by several eV between coverages, with how well the hole heals. Of about 1,600 whose remaining atoms another calculation also reached, a fifth were over 10% lower with the rest in its lowest known form. RPBE's removal energies can be far below the others'. In one test each on Si, TiN and HfO₂, relaxing the slabs in RPBE at its own volume raised them by 1, 5 and 19% (up to 0.65 eV), which closed under a fifth of that difference. A second search, twice as hard and from another seed, ended over 0.05 eV a cell above or below the first in 3 of 78 plain overlayers, and in 33 of 76 rebuilt layers. Those 33 differed by a median 3% of the mean reaction energy (0.04 eV), and four by over 10%. On the same structures and one k-point, VASP differed from our DFT code by a mean 0.7% in both 173 reaction energies (0.01 eV) and 100 removal energies (0.03 eV). Lower structures can still have been missed. A rebuilt layer's shift of levels depends on the structure that its search ended in, which all the methods share. In 76 such layers a second search moved it by a mean 22% (0.24 eV) in r²SCAN+rVV10, and by up to 2 eV, with a change of sign. It moved 78 plain overlayers' shifts by a mean 4%, and seven of those by 0.05 to 0.5 eV.", "lowest_structure_in_r²SCAN+rVV10": "Back bonds broken in the cell: 10. Added atoms that lie beneath a neighbour: 0. Atoms other than H, N, O, S and halogens that lie over 1.2 Å from the starting places that they best match: 3 Si (up to 4.7 Å). New bonds among the surface's own atoms: 2 Si–Si.", "reaction_energies_eV (negative is downhill)": [{"reaction": "1/2 F₂(g) → F(surface)", "mean_from_the_starting_surface": {"r²SCAN+rVV10": -4.7, "RPBE": -4.21, "rev-vdW-DF2": -4.44, "HSE06": -4.61}, "methods_on_its_sign": "they agree", "mean_from_12_to_16_in_the_cell": {"r²SCAN+rVV10": -4.49, "RPBE": -3.97, "rev-vdW-DF2": -4.24, "HSE06": -4.33}}, {"reaction": "F(g) → F(surface)", "mean_from_the_starting_surface": {"r²SCAN+rVV10": -5.56, "RPBE": -5.19, "rev-vdW-DF2": -5.62, "HSE06": -5.38}, "methods_on_its_sign": "they agree"}, {"reaction": "HF(g) → F(surface) + 1/2 H₂(g)", "mean_from_the_starting_surface": {"r²SCAN+rVV10": -1.89, "RPBE": -1.51, "rev-vdW-DF2": -1.73, "HSE06": -1.7}, "methods_on_its_sign": "they agree"}], "taking_off_an_atom": {"about": "The energy to take one atom of the surface into the gas, alone or with ligands from within 5 Å. PET-MAD-S ranked up to 12 unlike atoms that have enough within that reach, mostly with only their own and the nearest others, and DFT relaxed what the easiest of those left behind. That had no further search, so each value is an upper bound on its reaction's energy in this cell. A lone atom was taken from a modified site. Bonds and moves are net changes, since a like atom can drop into the hole. Only these products were tried.", "from_this_surface": [{"leaves_as": "SiF₃(g)", "its_unpaired_electrons_in_r²SCAN+rVV10": 1, "energy_eV": {"r²SCAN+rVV10": 3.19, "RPBE": 2.49, "rev-vdW-DF2": 3.09, "HSE06": 2.9}, "methods_on_the_sign": "they agree", "bonds_cut": {"Si–Si": 1}, "its_ligands": "It had 3 of its 3 ligands already.", "atoms_tried": 12, "largest_move_of_the_rest_Å": 0.14}, {"leaves_as": "SiF₂(g)", "its_unpaired_electrons_in_r²SCAN+rVV10": 0, "energy_eV": {"r²SCAN+rVV10": 2.39, "RPBE": 1.45, "rev-vdW-DF2": 1.91, "HSE06": 1.94}, "methods_on_the_sign": "they agree", "bonds_cut": {"Si–Si": 1, "Si–F": 1}, "net_bonds_gained_by_the_rest": {"Si–F": 1}, "its_ligands": "It had 2 of its 2 ligands already.", "atoms_tried": 12, "largest_move_of_the_rest_Å": 1.93}, {"leaves_as": "SiF₄(g)", "its_unpaired_electrons_in_r²SCAN+rVV10": 0, "energy_eV": {"r²SCAN+rVV10": 1.93, "RPBE": 1.35, "rev-vdW-DF2": 1.96, "HSE06": 1.61}, "methods_on_the_sign": "they agree", "bonds_cut": {"Si–Si": 1, "Si–F": 1}, "its_ligands": "It had 3 of its 4 ligands, and took 1 from other atoms.", "atoms_tried": 12, "largest_move_of_the_rest_Å": 0.15}], "from_the_starting_surface": [{"leaves_as": "Si(g)", "its_unpaired_electrons_in_r²SCAN+rVV10": 2, "energy_eV": {"r²SCAN+rVV10": 5.23, "RPBE": 4.85, "rev-vdW-DF2": 5.2, "HSE06": 5.11}, "methods_on_the_sign": "they agree", "bonds_cut": {"Si–Si": 4}, "atoms_tried": 5, "largest_move_of_the_rest_Å": 0.53}]}, "the_modified_layer": {"about": "All in r²SCAN+rVV10, as means over each group. For the surface's own atoms, two numbers are the values before and after the modification. Bonds are judged by distance. A back bond joins two of the starting surface's atoms, other than H and terminal groups, and counts as broken once it's 25% longer or another atom has gone into it. ICOHP (more negative for a stronger covalent bond, and not a bond energy) and the bond order ICOBI come from our DFT code's own, still provisional projection, and compare only between bonds of the same elements. Bader's charges are left out where their basins are in doubt. Löwdin's depend on the projection, and show only trends.", "added_atoms": [{"atoms": "16 F, bonded to 1 Si", "height_over_those_Å": 1.19, "Bader_charge_e": -0.86, "Löwdin_charge_e": -0.46, "F–Si": {"length_Å": 1.593, "ICOHP_eV": -8.36, "ICOBI": 0.68}}], "lowest_and_highest_added_atom_over_the_starting_top_Å": [0.36, 1.9], "mean_distance_to_the_nearest_like_added_atom_Å": {"F": 2.93}, "the_surface's_atoms": [{"atoms": "9 Si, bonded to 1 F of the added atoms", "rise_Å": -0.05, "Bader_charge_e": [-0.02, 0.87], "change_of_Löwdin_charge_e": 0.71, "back_bonds_an_atom": {"before": 3.8, "kept": 3.0, "broken": 0.8}, "kept_back_bonds": {"to": "Si", "length_Å": [2.388, 2.347], "ICOHP_eV": [-5.13, -5.69], "ICOBI": [0.894, 0.895]}}, {"atoms": "2 Si, bonded to 2 F of the added atoms", "rise_Å": 1.11, "Bader_charge_e": [0.13, 1.8], "change_of_Löwdin_charge_e": 1.08, "back_bonds_an_atom": {"before": 4.0, "kept": 0.5, "broken": 3.5, "new": {"Si": 1.5}}, "kept_back_bonds": {"to": "Si", "length_Å": [2.471, 2.364], "ICOHP_eV": [-4.28, -5.69], "ICOBI": [0.852, 0.855]}}, {"atoms": "1 Si, bonded to 3 F of the added atoms", "rise_Å": 1.14, "Bader_charge_e": [0.13, null], "change_of_Löwdin_charge_e": 1.59, "back_bonds_an_atom": {"before": 4.0, "kept": 1.0, "broken": 3.0}, "kept_back_bonds": {"to": "Si", "length_Å": [2.47, 2.329], "ICOHP_eV": [-4.29, -6.08], "ICOBI": [0.853, 0.859]}}], "broken_back_bonds_in_the_cell": 10}, "levels_eV": {"about": "The edges are the highest filled and lowest empty levels on the mesh, from the vacuum over the top face. The whole slab's are often states of its untreated back, so the upper half's take only levels with a third or more of their weight above about the starting slab's middle, and can jump by 1 eV or more as a level crosses that share. They are a thin slab's, which may be surface states, and aren't the bulk's ionisation energy or electron affinity.", "edges": {"r²SCAN+rVV10": {"before": {"whole_slab": [-5.07, -4.35], "upper_half": [-5.07, -4.35]}, "after": {"whole_slab": [-6.6, -5.42], "upper_half": [-6.6, -5.42]}}, "HSE06": {"before": {"whole_slab": [-5.21, -4.15], "upper_half": [-5.21, -4.15]}, "after": {"whole_slab": [-6.99, -5.38], "upper_half": [-6.99, -5.38]}}}, "rise_of_the_vacuum_level_over_the_held_atoms'_potential": {"r²SCAN+rVV10": 1.52, "RPBE": 1.48, "rev-vdW-DF2": 1.54, "HSE06": 1.74}}, "other_structures": {"others_that_r²SCAN+rVV10_relaxed_to_within_0.01_to_0.2_eV_a_cell": 1}, "structure": {"about": "Relaxed in r²SCAN+rVV10, in Cartesian Å, and without its 60 deepest atoms.", "cell": [[13.315, 0.0, 0.0], [-6.657, 11.531, 0.0], [0.0, 0.0, 29.0]], "added": ["F 9.65 2.89 13.63", "F 8.44 5.16 13.60", "F -1.82 6.80 13.60", "F -0.59 4.55 13.54", "F 4.25 2.29 13.53", "F 6.10 0.54 13.42", "F 6.69 3.01 13.32", "F 8.89 0.01 12.15", "F 2.21 7.69 12.14", "F 2.21 3.86 12.14", "F 5.55 5.73 12.14", "F 5.54 9.61 12.14", "F 2.26 0.01 12.14", "F -1.13 9.54 12.13", "F -4.38 7.65 12.12", "F 12.13 2.03 12.09"], "others": ["Si 5.63 1.93 12.87", "Si 9.50 4.26 12.85", "Si -1.71 5.42 12.82", "Si 8.91 3.87 10.59", "Si -1.14 5.75 10.55", "Si 5.54 1.92 10.55", "Si 8.87 0.01 10.54", "Si 2.21 3.85 10.54", "Si 2.22 7.69 10.54", "Si 5.54 9.61 10.53", "Si 5.56 5.75 10.53", "Si 2.23 0.01 10.53", "Si -1.12 9.59 10.52", "Si -4.43 7.69 10.51", "Si 12.18 1.95 10.49", "Si 7.78 1.95 9.81", "Si 1.09 5.77 9.80", "Si 4.44 7.68 9.78", "Si 1.11 1.93 9.78", "Si 1.11 9.62 9.78", "Si -5.55 9.61 9.78", "Si 7.78 5.76 9.77", "Si 4.43 3.84 9.77", "Si 11.09 0.00 9.77", "Si -2.21 11.52 9.77", "Si -2.22 7.67 9.75", "Si 11.08 3.86 9.68"]}, "run_times": ["r²SCAN+rVV10 relaxation of the starting surface in our DFT code, with other functionals' single points (87 atoms): 509 s on 16 vCPUs (AMD EPYC).", "r²SCAN+rVV10 relaxations of a gas in our DFT code, with other functionals' single points, 8 runs (1 to 5 atoms): 29 to 1,851 s each on 8 vCPUs (AMD EPYC).", "r²SCAN+rVV10 relaxations with the treatment undone, in our DFT code (87 atoms): 592 s on 16 vCPUs (AMD EPYC 9755).", "r²SCAN+rVV10 relaxations of the surfaces that products leave behind, in our DFT code, with other functionals' single points (86 atoms): 1,273 s on 16 vCPUs (AMD EPYC).", "HSE06 single points in our DFT code, from r²SCAN+rVV10's states, 2 runs (87 to 103 atoms): 68 to 125 s each on one H100.", "basin hopping on the learned potentials PET-MAD-XS and PET-MAD-S (1.6), 3 runs (103 atoms): 1,994 to 3,031 s each on 16 vCPUs (AMD EPYC).", "random changes to structures, with no calculation: 9 s on 4 vCPUs (Intel Xeon).", "relaxations with a learned potential, and not DFT, 5 runs (103 atoms): 1 to 26 s each on one shared H100.", "r²SCAN+rVV10 relaxations of a coverage's candidates in our DFT code, with other functionals' single points (103 atoms): 2,454 s on 16 vCPUs (AMD EPYC).", "r²SCAN+rVV10 relaxations of the surfaces that products leave behind, in our DFT code, with other functionals' single points (98 atoms): 5,727 s on 32 vCPUs (Intel Xeon).", "a look for atoms to remove, on the learned potential PET-MAD-S (1.6): 54 s on 32 vCPUs (AMD EPYC 9755)."]}